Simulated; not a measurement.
{"material": "monolayer GeS on Ag(111)", "family": "contacts to monolayer semiconductors", "design": {"channel": "GeS", "contact": "Ag", "face": null}, "system": "monolayer GeS on Ag(111)", "channel": "GeS", "contact": "Ag", "contact_structure": "fcc", "contact_face": "(111)", "method": "One unstrained sheet on a slab of the contact, relaxed in r²SCAN+rVV10 by our DFT code, with 0.1 eV of Gaussian smearing, from a structure that the learned potential PET-MAD had chosen and relaxed. The free sheet's HSE06 band edges, with spin–orbit shifts from r²SCAN in VASP, are placed by the electrostatic potential at the sheet's innermost atoms. The values are the cells' weighted mean.", "check_against_measurements": {"summary": "Against published spectra of 18 monolayers on clean conductors (such as those of Bruix et al.), hole barriers were 0.20 eV off (root mean square, and 0.64 at worst), and the change from one channel to another 0.13 eV off, while three monolayer transistors' electron barriers (Xing et al. and Liu et al.) were 0.16 to 0.63 eV under the calculated ones. The change from one contact to another is much less sure: in those spectra it was 0.23 eV off, no better than predicting no change (0.20), and in devices, mostly of thicker flakes that were calculated as one sheet, it was 0.34 eV off against 0.42, a gain that rests on one laboratory's series, with only 5 of 14 large calculated changes measured at half their size or more. One more measured contact gave no result, as its relaxation didn't settle. A later comparison, with one spectrum each of MoSSe, WSSe, PtTe₂, phosphorene, arsenene and PbI₂ (such as that of Sakano et al.), was worse: their hole barriers were 0.38 eV off (0.73 for phosphorene), and a change of channel 0.41 eV, against 0.73 for predicting none. Beyond those, only the dichalcogenides of Mo and W, PtSe₂, InSe and GaSe were compared. The other properties, the metallic compounds and most of the other contacts weren't.", "properties": {"electron barrier": {"bar": "missed, with an error of 0.23 eV in a change of contact in spectra, against 0.20 for predicting no change, though it met the bar in devices and, over all the spectra, for a change of channel", "least_change_taken_as_resolved": "0.45 eV"}, "hole barrier": {"bar": "missed, with an error of 0.23 eV in a change of contact in spectra, against 0.20 for predicting no change, though it met the bar in devices and, over all the spectra, for a change of channel", "least_change_taken_as_resolved": "0.45 eV"}}, "failed": {"a barrier's change between two contacts, against spectra": "an error in a change of 0.23 eV, against a bar of 0.40 and 0.20 for predicting no change, though it beat that against devices"}}, "limits": "This is an ideal, clean and static contact to an undoped sheet, unlike a metal that is evaporated straight onto one. The free sheet's edges are moved rigidly, which leaves out the contact's screening of the gap and the mixing of their states. Barriers read from transistors can be far lower. Only pure Fe, Co and Ni have spin, and no charge density wave is looked for. The sheet can shift one thin slab's work function by up to about 0.3 eV.", "caution": "Some of these results are doubtful; see the notes after them.", "definitions": "The electron barrier is the sheet's conduction edge less the Fermi level, and the hole barrier the Fermi level less its valence edge. The spacing is between the two facing planes of atoms. The work of separation parts the two without letting either relax.", "free_sheet": {"structure": "puckered", "lattice_A": [3.532, 4.607], "ionisation_energy_eV": 5.555, "electron_affinity_eV": 3.155}, "values": {"electron_barrier_eV": 0.903, "hole_barrier_eV": 1.496, "work_function_of_slab_underside_eV": 4.505, "vacuum_level_change_on_adding_sheet_eV": -0.254, "rigid_work_of_separation_J_per_m2": 0.811, "spacing_between_outer_planes_A": 2.618}, "cells": [{"contact_thickness": "4 planes", "contact_strains": [0.0179, -0.028], "area_A2": 113.91, "weight": 0.5, "values": {"electron_barrier_eV": 0.899, "hole_barrier_eV": 1.501, "work_function_of_slab_underside_eV": 4.506, "vacuum_level_change_on_adding_sheet_eV": -0.26, "rigid_work_of_separation_J_per_m2": 0.808, "spacing_between_outer_planes_A": 2.62}, "largest_force_eV_per_A": 0.009, "structure_from_learned_potential": {"cell_A": [[3.532, 9.213, 0.0], [-10.597, 4.607, 0.0], [0.0, 0.0, 26.422]], "symbols": ["Ge", "Ge", "S", "S", "Ge", "Ge", "S", "S", "Ge", "Ge", "S", "S", "Ge", "Ge", "S", "S", "Ge", "Ge", "S", "S", "Ge", "Ge", "S", "S", "Ge", "Ge", "S", "S", "Ag", "Ag", "Ag", "Ag", "Ag", "Ag", "Ag", "Ag", "Ag", "Ag", "Ag", "Ag", "Ag", "Ag", "Ag", "Ag", "Ag", "Ag", "Ag", "Ag", "Ag", "Ag", "Ag", "Ag", "Ag", "Ag", "Ag", "Ag", "Ag", "Ag", "Ag", "Ag", "Ag", "Ag", "Ag", "Ag", "Ag", "Ag", "Ag", "Ag", "Ag", "Ag", "Ag", "Ag", "Ag", "Ag", "Ag", "Ag", "Ag", "Ag", "Ag", "Ag", "Ag", "Ag", "Ag", "Ag", "Ag", "Ag", "Ag", "Ag", "Ag", "Ag", "Ag", "Ag"], "positions_A": [[-9.38, 15.232, 16.686], [-7.617, 17.622, 19.363], [-9.364, 16.015, 19.01], [-7.622, 18.311, 17.014], [-9.416, 19.877, 16.676], [-7.644, 22.238, 19.378], [-9.409, 20.662, 19.0], [-7.645, 22.888, 17.033], [-5.815, 15.233, 16.685], [-4.081, 17.634, 19.329], [-5.842, 16.05, 18.996], [-4.108, 18.32, 16.989], [-5.871, 19.929, 16.687], [-4.085, 22.234, 19.386], [-5.861, 20.661, 19.033], [-4.065, 22.891, 17.019], [-2.292, 10.713, 16.712], [-0.524, 12.996, 19.404], [-2.307, 11.422, 19.061], [-0.524, 13.635, 17.053], [-2.32, 15.164, 16.65], [-0.578, 17.64, 19.323], [-2.322, 16.049, 18.939], [-0.562, 18.365, 16.971], [-2.352, 19.929, 16.689], [-0.564, 22.203, 19.422], [-2.336, 20.628, 19.041], [-0.561, 22.823, 17.074], [1.292, 7.473, 14.237], [1.748, 4.634, 14.102], [-1.327, 8.674, 14.15], [-0.941, 5.787, 14.11], [-0.502, 2.947, 14.227], [-0.073, 0.007, 14.121], [-4.009, 9.78, 14.107], [-3.537, 6.944, 14.218], [-3.175, 4.06, 14.147], [-2.684, 1.222, 14.1], [-6.618, 10.977, 14.143], [-6.227, 8.066, 14.196], [-5.796, 5.251, 14.079], [-5.381, 2.34, 14.199], [-8.497, 6.382, 14.159], [-7.992, 3.513, 14.198], [2.944, 7.678, 11.78], [-7.212, 9.405, 11.78], [0.294, 8.83, 11.78], [0.736, 5.95, 11.78], [1.178, 3.071, 11.78], [-8.978, 4.799, 11.78], [-2.355, 9.981, 11.78], [-1.913, 7.102, 11.78], [-1.472, 4.223, 11.78], [-1.03, 1.344, 11.78], [-5.004, 11.133, 11.78], [-4.563, 8.254, 11.78], [-4.121, 5.374, 11.78], [-3.68, 2.495, 11.78], [-6.771, 6.526, 11.78], [-6.329, 3.647, 11.78], [-6.035, 12.476, 9.396], [-5.593, 9.597, 9.396], [1.913, 9.022, 9.396], [2.355, 6.142, 9.396], [-7.801, 7.87, 9.396], [-7.359, 4.991, 9.396], [-0.736, 10.173, 9.396], [-0.294, 7.294, 9.396], [0.147, 4.415, 9.396], [0.589, 1.536, 9.396], [-3.385, 11.325, 9.396], [-2.944, 8.446, 9.396], [-2.502, 5.566, 9.396], [-2.061, 2.687, 9.396], [-5.152, 6.718, 9.396], [-4.71, 3.839, 9.396], [-7.948, 3.455, 7.0], [-3.974, 9.789, 7.0], [0.0, 0.0, 7.0], [-6.623, 10.941, 7.0], [-6.182, 8.062, 7.0], [-5.74, 5.182, 7.0], [-2.649, 1.152, 7.0], [1.325, 7.486, 7.0], [1.766, 4.607, 7.0], [-8.39, 6.334, 7.0], [-5.299, 2.303, 7.0], [-1.325, 8.638, 7.0], [-0.883, 5.758, 7.0], [-0.442, 2.879, 7.0], [-3.532, 6.91, 7.0], [-3.091, 4.031, 7.0]]}, "structure_after_dft": {"cell_A": [[3.532, 9.213, 0.0], [-10.597, 4.607, 0.0], [0.0, 0.0, 26.422]], "symbols": ["Ge", "Ge", "S", "S", "Ge", "Ge", "S", "S", "Ge", "Ge", "S", "S", "Ge", "Ge", "S", "S", "Ge", "Ge", "S", "S", "Ge", "Ge", "S", "S", "Ge", "Ge", "S", "S", "Ag", "Ag", "Ag", "Ag", "Ag", "Ag", "Ag", "Ag", "Ag", "Ag", "Ag", "Ag", "Ag", "Ag", "Ag", "Ag", "Ag", "Ag", "Ag", "Ag", "Ag", "Ag", "Ag", "Ag", "Ag", "Ag", "Ag", "Ag", "Ag", "Ag", "Ag", "Ag", "Ag", "Ag", "Ag", "Ag", "Ag", "Ag", "Ag", "Ag", "Ag", "Ag", "Ag", "Ag", "Ag", "Ag", "Ag", "Ag", "Ag", "Ag", "Ag", "Ag", "Ag", "Ag", "Ag", "Ag", "Ag", "Ag", "Ag", "Ag", "Ag", "Ag", "Ag", "Ag"], "positions_A": [[-9.388, 15.24, 16.714], [-7.621, 17.616, 19.364], [-9.372, 16.004, 19.064], [-7.628, 18.319, 16.996], [-9.438, 19.903, 16.707], [-7.642, 22.23, 19.401], [-9.416, 20.65, 19.077], [-7.645, 22.863, 17.033], [-5.804, 15.249, 16.714], [-4.091, 17.62, 19.363], [-5.857, 16.03, 19.065], [-4.116, 18.293, 17.006], [-5.863, 19.951, 16.717], [-4.087, 22.223, 19.404], [-5.866, 20.645, 19.101], [-4.062, 22.88, 17.013], [-2.289, 10.732, 16.735], [-0.536, 12.984, 19.414], [-2.315, 11.398, 19.127], [-0.536, 13.62, 17.044], [-2.323, 15.199, 16.699], [-0.576, 17.635, 19.349], [-2.326, 16.032, 19.03], [-0.563, 18.36, 16.97], [-2.372, 19.935, 16.722], [-0.559, 22.191, 19.434], [-2.342, 20.614, 19.106], [-0.553, 22.803, 17.064], [1.287, 7.464, 14.136], [1.751, 4.634, 14.073], [-1.322, 8.665, 14.105], [-0.937, 5.766, 14.074], [-0.494, 2.933, 14.102], [-0.075, 0.006, 14.092], [-4.008, 9.773, 14.08], [-3.536, 6.929, 14.114], [-3.18, 4.056, 14.098], [-2.683, 1.203, 14.063], [-6.617, 10.966, 14.09], [-6.231, 8.065, 14.098], [-5.794, 5.244, 14.054], [-5.376, 2.317, 14.126], [-8.487, 6.363, 14.101], [-7.983, 3.509, 14.119], [2.944, 7.678, 11.748], [-7.212, 9.405, 11.748], [0.294, 8.83, 11.748], [0.736, 5.95, 11.748], [1.178, 3.071, 11.748], [-8.978, 4.799, 11.748], [-2.355, 9.981, 11.748], [-1.913, 7.102, 11.748], [-1.472, 4.223, 11.748], [-1.03, 1.344, 11.748], [-5.004, 11.133, 11.748], [-4.563, 8.254, 11.748], [-4.121, 5.374, 11.748], [-3.68, 2.495, 11.748], [-6.771, 6.526, 11.748], [-6.329, 3.647, 11.748], [-6.035, 12.476, 9.405], [-5.593, 9.597, 9.405], [1.913, 9.022, 9.405], [2.355, 6.142, 9.405], [-7.801, 7.87, 9.405], [-7.359, 4.991, 9.405], [-0.736, 10.173, 9.405], [-0.294, 7.294, 9.405], [0.147, 4.415, 9.405], [0.589, 1.536, 9.405], [-3.385, 11.325, 9.405], [-2.944, 8.446, 9.405], [-2.502, 5.566, 9.405], [-2.061, 2.687, 9.405], [-5.152, 6.718, 9.405], [-4.71, 3.839, 9.405], [-7.948, 3.455, 7.048], [-3.974, 9.789, 7.048], [0.0, 0.0, 7.048], [-6.623, 10.941, 7.048], [-6.182, 8.062, 7.048], [-5.74, 5.182, 7.048], [-2.649, 1.152, 7.048], [1.325, 7.486, 7.048], [1.766, 4.607, 7.048], [-8.39, 6.334, 7.048], [-5.299, 2.303, 7.048], [-1.325, 8.638, 7.048], [-0.883, 5.758, 7.048], [-0.442, 2.879, 7.048], [-3.532, 6.91, 7.048], [-3.091, 4.031, 7.048]]}}, {"contact_thickness": "5 planes", "contact_strains": [0.0179, -0.028], "area_A2": 113.91, "weight": 0.5, "values": {"electron_barrier_eV": 0.907, "hole_barrier_eV": 1.492, "work_function_of_slab_underside_eV": 4.504, "vacuum_level_change_on_adding_sheet_eV": -0.247, "rigid_work_of_separation_J_per_m2": 0.815, "spacing_between_outer_planes_A": 2.615}, "largest_force_eV_per_A": 0.035, "structure_from_learned_potential": {"cell_A": [[3.532, 9.213, 0.0], [-10.597, 4.607, 0.0], [0.0, 0.0, 28.824]], "symbols": ["Ge", "Ge", "S", "S", "Ge", "Ge", "S", "S", "Ge", "Ge", "S", "S", "Ge", "Ge", "S", "S", "Ge", "Ge", "S", "S", "Ge", "Ge", "S", "S", "Ge", "Ge", "S", "S", "Ag", "Ag", "Ag", "Ag", "Ag", "Ag", "Ag", "Ag", "Ag", "Ag", "Ag", "Ag", "Ag", "Ag", "Ag", "Ag", "Ag", "Ag", "Ag", "Ag", "Ag", "Ag", "Ag", "Ag", "Ag", "Ag", "Ag", "Ag", "Ag", "Ag", "Ag", "Ag", "Ag", "Ag", "Ag", "Ag", "Ag", "Ag", "Ag", "Ag", "Ag", "Ag", "Ag", "Ag", "Ag", "Ag", "Ag", "Ag", "Ag", "Ag", "Ag", "Ag", "Ag", "Ag", "Ag", "Ag", "Ag", "Ag", "Ag", "Ag", "Ag", "Ag", "Ag", "Ag", "Ag", "Ag", "Ag", "Ag", "Ag", "Ag", "Ag", "Ag", "Ag", "Ag", "Ag", "Ag", "Ag", "Ag", "Ag", "Ag"], "positions_A": [[-10.24, 9.433, 19.078], [-8.476, 11.812, 21.771], [-10.238, 10.232, 21.397], [-8.478, 12.466, 19.426], [-10.195, 14.11, 19.113], [-8.421, 16.383, 21.809], [-10.206, 14.812, 21.464], [-8.419, 17.021, 19.456], [-6.703, 9.484, 19.089], [-4.922, 11.812, 21.782], [-6.694, 10.235, 21.429], [-4.896, 12.474, 19.414], [-6.681, 14.026, 19.089], [-4.916, 16.4, 21.777], [-6.665, 14.794, 21.418], [-4.918, 17.078, 19.43], [-3.148, 4.732, 19.059], [-1.407, 7.207, 21.727], [-3.15, 5.612, 21.349], [-1.396, 7.938, 19.377], [-3.188, 9.502, 19.1], [-1.394, 11.78, 21.824], [-3.169, 10.206, 21.451], [-1.393, 12.394, 19.475], [-3.108, 14.027, 19.095], [-1.374, 16.412, 21.747], [-3.137, 14.828, 21.411], [-1.401, 17.098, 19.408], [1.326, 7.52, 16.55], [1.702, 4.636, 16.521], [-1.36, 8.63, 16.508], [-0.891, 5.796, 16.623], [-0.525, 2.905, 16.548], [-0.027, 0.066, 16.506], [-3.966, 9.822, 16.557], [-3.584, 6.918, 16.593], [-3.144, 4.103, 16.483], [-2.725, 1.182, 16.605], [-6.655, 10.923, 16.641], [-6.204, 8.091, 16.499], [-5.848, 5.228, 16.566], [-5.336, 2.357, 16.597], [-8.45, 6.402, 16.632], [-8.017, 3.456, 16.522], [2.944, 7.678, 14.18], [-7.212, 9.405, 14.18], [0.294, 8.83, 14.18], [0.736, 5.95, 14.18], [1.178, 3.071, 14.18], [-8.978, 4.799, 14.18], [-2.355, 9.981, 14.18], [-1.913, 7.102, 14.18], [-1.472, 4.223, 14.18], [-1.03, 1.344, 14.18], [-5.004, 11.133, 14.18], [-4.563, 8.254, 14.18], [-4.121, 5.374, 14.18], [-3.68, 2.495, 14.18], [-6.771, 6.526, 14.18], [-6.329, 3.647, 14.18], [-6.035, 12.476, 11.793], [-5.593, 9.597, 11.793], [1.913, 9.022, 11.793], [2.355, 6.142, 11.793], [-7.801, 7.87, 11.793], [-7.359, 4.991, 11.793], [-0.736, 10.173, 11.793], [-0.294, 7.294, 11.793], [0.147, 4.415, 11.793], [0.589, 1.536, 11.793], [-3.385, 11.325, 11.793], [-2.944, 8.446, 11.793], [-2.502, 5.566, 11.793], [-2.061, 2.687, 11.793], [-5.152, 6.718, 11.793], [-4.71, 3.839, 11.793], [-7.948, 3.455, 9.399], [-3.974, 9.789, 9.399], [0.0, 0.0, 9.399], [-6.623, 10.941, 9.399], [-6.182, 8.062, 9.399], [-5.74, 5.182, 9.399], [-2.649, 1.152, 9.399], [1.325, 7.486, 9.399], [1.766, 4.607, 9.399], [-8.39, 6.334, 9.399], [-5.299, 2.303, 9.399], [-1.325, 8.638, 9.399], [-0.883, 5.758, 9.399], [-0.442, 2.879, 9.399], [-3.532, 6.91, 9.399], [-3.091, 4.031, 9.399], [-6.329, 3.647, 7.0], [-2.355, 9.981, 7.0], [-8.978, 4.799, 7.0], [-5.004, 11.133, 7.0], [-4.563, 8.254, 7.0], [-4.121, 5.374, 7.0], [-1.03, 1.344, 7.0], [2.944, 7.678, 7.0], [-7.212, 9.405, 7.0], [-6.771, 6.526, 7.0], [-3.68, 2.495, 7.0], [0.294, 8.83, 7.0], [0.736, 5.95, 7.0], [1.178, 3.071, 7.0], [-1.913, 7.102, 7.0], [-1.472, 4.223, 7.0]]}, "structure_after_dft": {"cell_A": [[3.532, 9.213, 0.0], [-10.597, 4.607, 0.0], [0.0, 0.0, 28.824]], "symbols": ["Ge", "Ge", "S", "S", "Ge", "Ge", "S", "S", "Ge", "Ge", "S", "S", "Ge", "Ge", "S", "S", "Ge", "Ge", "S", "S", "Ge", "Ge", "S", "S", "Ge", "Ge", "S", "S", "Ag", "Ag", "Ag", "Ag", "Ag", "Ag", "Ag", "Ag", "Ag", "Ag", "Ag", "Ag", "Ag", "Ag", "Ag", "Ag", "Ag", "Ag", "Ag", "Ag", "Ag", "Ag", "Ag", "Ag", "Ag", "Ag", "Ag", "Ag", "Ag", "Ag", "Ag", "Ag", "Ag", "Ag", "Ag", "Ag", "Ag", "Ag", "Ag", "Ag", "Ag", "Ag", "Ag", "Ag", "Ag", "Ag", "Ag", "Ag", "Ag", "Ag", "Ag", "Ag", "Ag", "Ag", "Ag", "Ag", "Ag", "Ag", "Ag", "Ag", "Ag", "Ag", "Ag", "Ag", "Ag", "Ag", "Ag", "Ag", "Ag", "Ag", "Ag", "Ag", "Ag", "Ag", "Ag", "Ag", "Ag", "Ag", "Ag", "Ag"], "positions_A": [[-10.25, 9.473, 19.102], [-8.469, 11.803, 21.787], [-10.238, 10.221, 21.473], [-8.476, 12.442, 19.417], [-10.19, 14.126, 19.126], [-8.43, 16.383, 21.802], [-10.209, 14.798, 21.513], [-8.428, 17.018, 19.43], [-6.694, 9.504, 19.106], [-4.921, 11.798, 21.79], [-6.694, 10.218, 21.484], [-4.896, 12.463, 19.401], [-6.687, 14.042, 19.112], [-4.915, 16.396, 21.77], [-6.67, 14.79, 21.466], [-4.922, 17.083, 19.401], [-3.149, 4.782, 19.098], [-1.4, 7.204, 21.75], [-3.148, 5.6, 21.433], [-1.395, 7.926, 19.37], [-3.201, 9.505, 19.118], [-1.391, 11.77, 21.818], [-3.171, 10.192, 21.499], [-1.386, 12.384, 19.448], [-3.103, 14.051, 19.116], [-1.382, 16.402, 21.766], [-3.146, 14.811, 21.471], [-1.406, 17.068, 19.406], [1.334, 7.52, 16.502], [1.712, 4.631, 16.476], [-1.352, 8.632, 16.474], [-0.89, 5.79, 16.517], [-0.527, 2.915, 16.497], [-0.025, 0.06, 16.46], [-3.963, 9.821, 16.492], [-3.581, 6.929, 16.5], [-3.142, 4.104, 16.451], [-2.718, 1.173, 16.526], [-6.653, 10.928, 16.537], [-6.198, 8.1, 16.468], [-5.834, 5.224, 16.502], [-5.326, 2.366, 16.521], [-8.442, 6.403, 16.53], [-8.015, 3.469, 16.486], [2.944, 7.678, 14.139], [-7.212, 9.405, 14.139], [0.294, 8.83, 14.139], [0.736, 5.95, 14.139], [1.178, 3.071, 14.139], [-8.978, 4.799, 14.139], [-2.355, 9.981, 14.139], [-1.913, 7.102, 14.139], [-1.472, 4.223, 14.139], [-1.03, 1.344, 14.139], [-5.004, 11.133, 14.139], [-4.563, 8.254, 14.139], [-4.121, 5.374, 14.139], [-3.68, 2.495, 14.139], [-6.771, 6.526, 14.139], [-6.329, 3.647, 14.139], [-6.035, 12.476, 11.785], [-5.593, 9.597, 11.785], [1.913, 9.022, 11.785], [2.355, 6.142, 11.785], [-7.801, 7.87, 11.785], [-7.359, 4.991, 11.785], [-0.736, 10.173, 11.785], [-0.294, 7.294, 11.785], [0.147, 4.415, 11.785], [0.589, 1.536, 11.785], [-3.385, 11.325, 11.785], [-2.944, 8.446, 11.785], [-2.502, 5.566, 11.785], [-2.061, 2.687, 11.785], [-5.152, 6.718, 11.785], [-4.71, 3.839, 11.785], [-7.948, 3.455, 9.43], [-3.974, 9.789, 9.43], [0.0, 0.0, 9.43], [-6.623, 10.941, 9.43], [-6.182, 8.062, 9.43], [-5.74, 5.182, 9.43], [-2.649, 1.152, 9.43], [1.325, 7.486, 9.43], [1.766, 4.607, 9.43], [-8.39, 6.334, 9.43], [-5.299, 2.303, 9.43], [-1.325, 8.638, 9.43], [-0.883, 5.758, 9.43], [-0.442, 2.879, 9.43], [-3.532, 6.91, 9.43], [-3.091, 4.031, 9.43], [-6.329, 3.647, 7.067], [-2.355, 9.981, 7.067], [-8.978, 4.799, 7.067], [-5.004, 11.133, 7.067], [-4.563, 8.254, 7.067], [-4.121, 5.374, 7.067], [-1.03, 1.344, 7.067], [2.944, 7.678, 7.067], [-7.212, 9.405, 7.067], [-6.771, 6.526, 7.067], [-3.68, 2.495, 7.067], [0.294, 8.83, 7.067], [0.736, 5.95, 7.067], [1.178, 3.071, 7.067], [-1.913, 7.102, 7.067], [-1.472, 4.223, 7.067]]}}], "notes_on_the_results": {"known_limit": "For monolayer GeS on Ag(111), the barriers depend on where in the sheet its HSE06 edges are lined up. If r²SCAN+rVV10's potential is read at the face that is away from the contact, in place of the innermost atoms, the electron barrier is about 0.12 eV higher, and the hole barrier as much lower, which is 5% of the sheet's gap. Which reading is the better is untested here, so that is an uncertainty, and not a correction. Both come from the same runs of our DFT code, and differ because the contact doesn't shift the potential evenly through the sheet.", "notes": ["some of the sheet's atoms lie about a bond's length from the contact's, so mixed states may lie in its gap"]}, "run_times": ["starting structure from the learned potential PET-MAD, 2 runs (92 to 108 atoms): 59 to 69 s each on 16 vCPUs (AMD EPYC).", "r²SCAN+rVV10 relaxation in our DFT code (92 atoms): 1,283 s on 16 vCPUs (Intel Xeon).", "r²SCAN+rVV10 single point in our DFT code, 2 runs (92 to 108 atoms): 136 to 307 s each on 60 vCPUs (AMD EPYC).", "r²SCAN+rVV10 single points on the whole and its two parts in our DFT code (92 atoms): 349 s on 16 vCPUs (Intel Xeon).", "r²SCAN+rVV10 relaxation in our DFT code (108 atoms): 470 s on 60 vCPUs (AMD EPYC).", "r²SCAN+rVV10 single points on the whole and its two parts in our DFT code (108 atoms): 182 s on 60 vCPUs (AMD EPYC)."]}